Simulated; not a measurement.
{"formula": "MgCd4S5", "space_group": "I-4", "property": "spin–orbit splittings at the band edges", "method": {"name": "r²SCAN with spin–orbit coupling", "program": "dft", "known_error": "In our tests on 11 semiconductors with no atom heavier than tellurium, r²SCAN's split-off energies were typically 5% under the measured ones (in Carrier and Wei, arXiv:cond-mat/0403409), while its gaps are usually too narrow, and its spin splittings have had only one test against measurement (Sakano et al., arXiv:1205.3005)."}, "notes": ["The bands, and so the gap, were made self-consistent with spin–orbit coupling, with no atom moved.", "The remaining notes are on the crystal's structure and ground state.", "The gap in r²SCAN+rVV10 is typically 20 to 30% too narrow, by our tests."], "values": {"r²SCAN_gap_without_the_coupling_eV": 2.03, "r²SCAN_gap_with_the_coupling_eV": 2.02, "valence_top_at": "Γ", "conduction_bottom_at": "Γ", "valence_spin_splitting_meV": 0, "valence_spin_splitting_coefficient_α_eV_Å": "under 0.05", "conduction_spin_splitting_meV": 0, "conduction_spin_splitting_coefficient_α_eV_Å": "under 0.05"}, "structure": {"cell": {"a": 9.181, "c": 5.81}, "sites": [["Mg", "2a", 0, 0, 0], ["Cd", "8g", 0.1005, 0.2981, 0.5008], ["S", "2c", 0, 0.5, 0.25], ["S", "8g", 0.0966, 0.8053, 0.7585]], "relaxed_in": "r²SCAN+rVV10", "starting_structure": "a calculated one, made by putting other elements into a structure from the Materials Project or the Crystallography Open Database and relaxing it with the learned potential PET-OMat"}, "ground_state": {"method": "r²SCAN+rVV10", "program": "dft", "energy_above_hull_meV_per_atom": 14, "magnetic_order": "none"}, "notes_on_the_results": {"notes": ["Without the coupling, the valence edge at Γ has three levels within 11 meV. With it, the second pair of levels there lies 6.3 meV lower than the first, and the third 53 meV lower. The closest fit to one threefold level has a split-off energy of 49 meV. That doesn't count as a value, since unrelated levels can fit so small an energy by chance.", "Without the coupling, the conduction edge isn't a threefold level that lies clear of the other bands, so it gets no split-off energy.", "Spins at the valence edge: the band's two branches lie within 1 meV of each other. Near Γ they have no splitting that is linear in k, or one with a coefficient under 0.05 eV Å.", "Spins at the conduction edge: the band's two branches lie within 1 meV of each other. Near Γ they have no splitting that is linear in k, or one with a coefficient under 0.05 eV Å."]}, "run_times": {"this_property": ["r²SCAN single point, 2 runs (10 atoms): 8 s (45 k-points) and 16 s (160 k-points) on 4 vCPUs (AMD EPYC).", "r²SCAN single point with band energies, 2 runs (10 atoms, 45 k-points): 8 s (bands at 3 k-points) and 15 s (bands at 42 k-points) on 4 vCPUs (AMD EPYC).", "r²SCAN+SOC single point with band energies (10 atoms, 45 k-points, with a search for the band edges over many further k-points): 21 s on 16 vCPUs (AMD EPYC).", "Together these used 8.7 vCPU-minutes."]}}